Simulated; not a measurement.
{"formula": "(C2H6OS)(CH2Cl2)", "space_group": "P-1", "property": "refractive index and optical absorption", "method": {"name": "r²SCAN+rVV10 by independent particles, moved to HSE06's gap, without excitons, local fields, phonons or spin–orbit coupling", "program": "dft", "known_error": "In our tests on three crystals of molecules or rare-gas atoms the refractive index was 6 to 9% too high, partly because their relaxed cells are denser than the measured ones."}, "notes": ["Local fields, which are strong in a molecule or a molecular ion, would lower the index most along its bonds, and can halve the birefringence, though they hardly changed a carbonate's.", "The onsets rest on HSE06's gap, which is too narrow in such crystals, and leave out excitons, which lower a real edge and so take back much of that error, or reverse it. In our two tests, that gap lay 0.3 and 0.4 eV above the measured edge of absorption.", "Coordinates of k are in the reciprocal axes of the conventional cell.", "The remaining notes are on the crystal's structure and ground state.", "In a crystal of molecules, the gap in r²SCAN+rVV10 was typically 35 to 45% narrower than by G₀W₀ in our tests."], "values": {"refractive_index_at_long_wavelengths": 1.64, "electronic_permittivity": 2.68, "refractive_index_at_589_nm": 1.65, "refractive_index_at_589_nm_by_polarisation": {"at 42° from b": 1.58, "at 34° from c": 1.67, "at 14° from a": 1.71}, "birefringence_at_long_wavelengths": 0.128, "birefringence_at_589_nm": 0.135, "abbe_number": 53, "onset_of_direct_absorption_at_1_per_μm_eV": 5.6, "onset_above_band_gap_eV": 0.36, "onset_of_direct_absorption_at_10_per_μm_eV": 6.69, "direct_absorption_at_589_nm_per_μm": 0, "efficiency_of_an_ideal_solar_cell_0.5_μm_thick_by_direct_absorption_percent": 0.0}, "structure": {"cell": {"a": 6.628, "b": 7.522, "c": 7.705, "alpha": 80.47, "beta": 79.09, "gamma": 65.64}, "sites": [["C", "2i", 0.0395, 0.4226, 0.2775], ["C", "2i", 0.2345, 0.0318, 0.8546], ["C", "2i", 0.4052, 0.47, 0.325], ["H", "2i", 0.0523, 0.44, 0.6619], ["H", "2i", 0.0568, 0.5963, 0.8131], ["H", "2i", 0.0837, 0.2973, 0.3781], ["H", "2i", 0.1136, 0.154, 0.9261], ["H", "2i", 0.2924, 0.8929, 0.9365], ["H", "2i", 0.2861, 0.605, 0.3804], ["H", "2i", 0.4355, 0.3439, 0.4248], ["H", "2i", 0.438, 0.5173, 0.7339], ["O", "2i", 0.2226, 0.6181, 0.0281], ["S", "2i", 0.2924, 0.429, 0.1484], ["Cl", "2i", 0.0965, 0.0045, 0.6891], ["Cl", "2i", 0.47, 0.0876, 0.7574]], "relaxed_in": "r²SCAN+rVV10", "starting_structure": "a measured one from the Crystallography Open Database"}, "ground_state": {"method": "r²SCAN+rVV10", "program": "dft", "energy_above_hull_meV_per_atom": 179, "magnetic_order": "none"}, "notes_on_the_results": {"notes": ["Every transition is moved up by 1.20 eV, which makes the least direct gap 5.27 eV, as in HSE06. The band gap in HSE06 is 5.24 eV, and without phonons nothing is absorbed between the two.", "The transition across r²SCAN+rVV10's least direct gap, at a point near k = (0.05, −0.39, 0.28), is weak: its Kane energy 2|p|²/m is 0.03 eV, as a mean over polarisations. The first transition at that point whose mean Kane energy is 1 eV or more lies 2.25 eV higher.", "Direct absorption that is under 1 per μm, but can still matter in a thick piece, begins at the least direct gap of 5.27 eV.", "Some polarisation reaches 1 per μm at 5.39 eV, and at 6.55 eV all of them do, a spread of 1.16 eV. The first polarisation lies at 36° from a and the last at 49° from c, 79° apart. In between, the strongest absorption falls back to 1.4 per μm, at 5.52 eV.", "Up to 12 eV, the mean ε₂, smoothed by 0.1 eV, has peaks of 2.4 at 9.9 eV and 4.1 at 11.6 eV.", "The remaining notes are on the crystal's structure and ground state.", "Its volume ends 7% smaller than in the measured structure from which it began. The calculation leaves out thermal and zero-point expansion."]}, "run_times": {"this_property": ["HSE06 single point with band energies (30 atoms, 18 k-points, bands at 9 k-points): 22 s on 16 vCPUs (AMD EPYC).", "r²SCAN+rVV10 single point with independent-particle optics (30 atoms, 60 k-points, 125 bands, k·p interpolation between the k-points): 21 s on 16 vCPUs (AMD EPYC).", "r²SCAN+rVV10 single point with independent-particle optics (30 atoms, 60 k-points, 1 k-point for the optics, 48 empty bands): 17 s on 16 vCPUs (AMD EPYC).", "Together these used 16 vCPU-minutes."]}}